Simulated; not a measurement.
{"formula": "GdCuOSe", "space_group": "P4/nmm", "property": "magnetic ground state among collinear orders", "method": {"name": "r²SCAN", "program": "dft", "known_error": "On compounds whose moments are Gd's in our tests, it told rightly whether a magnet has a net moment or is an antiferromagnet in 74 of 88, and gave a net moment to 14 of the 68 antiferromagnets. Its competing phases and elements may have used one too. Put on one zero, their energies agreed within 0.13 meV per atom in nine of ten, but about one magnetic run in fifty ended in another state."}, "notes": ["The moments are spins alone, and a site's is that within a sphere whose radius is about 0.4 of its atom's shortest bond.", "The gap in r²SCAN is typically 20 to 30% too narrow, by our tests."], "caution": "Some of these results are doubtful; see the notes after them.", "values": {"magnetic_order": "antiferromagnetic", "kind_of_order_is_decided_in_this_method": true, "net_moment_μB_per_formula_unit": 0.0, "site_moments_μB": {"Gd": [6.84, -6.84]}, "list_of_orders": [{"order": "the ground state's order (spins opposed in all of the Gd–Gd pairs at 3.60 Å, none at 3.91 Å and all at 7.00 Å)", "energy_meV_per_magnetic_atom": -4.5}, {"order": "spins opposed in all of the Gd–Gd pairs at 3.60 Å, none at 3.91 Å and none at 7.00 Å", "energy_meV_per_magnetic_atom": -4.5}, {"order": "spins opposed in half of the Gd–Gd pairs at 3.60 Å, all at 3.91 Å and half at 7.00 Å", "energy_meV_per_magnetic_atom": -4.2}, {"order": "spins opposed in half of the Gd–Gd pairs at 3.60 Å, half at 3.91 Å and half at 7.00 Å", "energy_meV_per_magnetic_atom": -3.2}, {"order": "parallel spins", "energy_meV_per_magnetic_atom": 0}]}, "structure": {"origin_choice": 2, "cell": {"a": 3.909, "c": 8.742}, "sites": [["Gd", "2c", 0.25, 0.25, 0.3677], ["Cu", "2a", 0.75, 0.25, 0], ["O", "2b", 0.75, 0.25, 0.5], ["Se", "2c", 0.25, 0.25, 0.8215]], "relaxed_in": "r²SCAN", "starting_structure": "a calculated one from the Materials Project"}, "ground_state": {"method": "r²SCAN", "program": "dft", "energy_above_hull_meV_per_atom": 0}, "notes_on_the_results": {"notes": ["By their coarse meshes of k-points, the list's energies can be several meV off.", "Spins are opposed in all of the Gd–Gd pairs at 3.60 Å and in none at 3.91 Å. The spins form alternating (001) layers, 2.3 to 6.4 Å apart.", "This is the lowest state found from seven collinear starts. The list's distances and energies, per Gd, are from rougher runs with fewer k-points, on the structure relaxed from parallel spins. With the full k-points, and relaxed only where that promised a gain, this state lies 4.5 meV per Gd below parallel spins. Relaxing this order promised next to no gain, so its structure is the one to which the parallel start relaxed. The list leaves out further states, from −2.1 up."]}}